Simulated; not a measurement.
{"formula": "Zr6CuSe2", "space_group": "P-62m", "property": "orbital make-up of the electronic states", "method": {"name": "r²SCAN, with Löwdin's projections of the states", "program": "our DFT code", "known_error": "In our tests on 61 crystals, our DFT code and VASP agreed within 0.05 eV on a centre and 1 point on a share nine times in ten, but another choice of orbitals often changes a share by 10 to 60% of itself, and typically moves a centre by 0.1 eV, or by 0.3 for an early metal's d and 0.7 for a metal's p."}, "notes": ["Our DFT code projects the states on free atoms' orbitals, made orthogonal by Löwdin's method, and our own script averages over energy, so counts and shares are approximate.", "A shell's centre is the mean energy of the middle 80% of its filled states, over all its element's atoms, and its marks are the means around their 10% and 90% points. Its count includes its share of the bonds, so a formally empty shell has one too.", "Energies are from the Fermi level, and states are counted down to −12 eV, or −17 for Zr 4d and Se 4p. A shell may have gaps between its marks, so its centre is a mean and needn't be a level. Weight in a distant band can pull a mark far out, and the centre too.", "Densities of states are of both spins, and are converged to about 5%, except beside narrow peaks and in dips. Those at the Fermi level are averaged over about 0.1 eV, so beside a steep edge they take in its tail.", "The rest of the states lies in shells that aren't named, such as most elements' outer s, or in no orbital, as between the atoms. Most metals' empty p shells aren't projected on, so their neighbours' counts and shares take in part of that weight.", "These states are calculated without spin–orbit coupling, which would split Se 4p."], "caution": "The crystal's structure or ground state is in some doubt; see the notes after the results.", "values": {"filled_shells": {"Zr 4d": {"electrons_per_atom": 3.2, "centre_eV": -1.79, "lower_mark_eV": -5.4, "upper_mark_eV": -0.4}, "Cu 3d": {"electrons_per_atom": 9.5, "centre_eV": -3.77, "lower_mark_eV": -4.0, "upper_mark_eV": -3.1}, "Se 4p": {"electrons_per_atom": 4.4, "centre_eV": -5.61, "lower_mark_eV": -6.5, "upper_mark_eV": -3.7}}, "states_at_the_fermi_level_per_eV_per_atom": 0.46, "mean_states_per_eV_per_atom_in_ranges_from_the_fermi_level": {"−1.5 to 0 eV": 0.96, "−0.3 to 0 eV": 0.64, "0 to 0.3 eV": 0.4, "0 to 1.5 eV": 0.71}, "shares_at_the_fermi_level_percent": {"Zr 4d": 83, "Cu 3d": 5, "Se 4p": 2, "the rest": 9}, "states_at_the_fermi_level_per_eV_per_atom_of_its_element": {"Zr 4d": 0.57, "Cu 3d": 0.22, "Se 4p": 0.039}}, "structure": {"cell": {"a": 7.417, "c": 3.72}, "sites": [["Zr", "3f", 0.4157, 0, 0], ["Zr", "3g", 0.7517, 0, 0.5], ["Cu", "1a", 0, 0, 0], ["Se", "2d", "1/3", "2/3", 0.5]], "relaxed_in": "r²SCAN", "starting_structure": "a calculated one from the Alexandria database"}, "ground_state": {"method": "r²SCAN", "program": "our DFT code", "energy_above_hull_meV_per_atom": 23, "magnetic_order": "none"}, "notes_on_the_results": {"notes": ["Within 1.5 eV of the Fermi level the density of states, per eV and atom and averaged over about 0.1 eV, is highest (1.30) at −0.65 eV. It stays above half of that from −1.98 to −0.12 eV, which reaches beyond those 1.5 eV. Within 1.5 eV of the Fermi level it is lowest (0.41) at +0.20 eV.", "The remaining notes are on the crystal's structure and ground state.", "The crystal lies 23 meV per atom above another structure of this formula, one built by analogy with a form of Zr₆FeSe₂, in space group Pnnm."]}, "run_times": {"this_property": ["Our DFT code, r²SCAN single point with density of states (9 atoms, 360 k-points, 1,800-point k-mesh for the density of states): 22 s on 16 vCPUs (Intel Xeon)."]}}